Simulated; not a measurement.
{"series": "Loss of Cl from AlClₙMe₃₋ₙ as a radical, in the gas", "what_changes": "the number of Cl ligands, n", "about": "These values are gathered from the members' own records, and the series may have further members that aren't given here. A pair of members is compared in the methods that have both. The methods disagree on it if two put it in opposite orders, each by more than any stated margin, and it's otherwise too close to tell if one is within that margin. Signs are counted likewise. A percentage is null where the mean size is within the margin. Agreement between methods doesn't show that they're right.", "quantities": [{"quantity": "the reaction's enthalpy at 298 K, in kJ/mol", "methods_and_checks": ["Single points, in Gaussian bases, on PBE0-D3(BJ) structures, with shared vibrational and spin–orbit terms. CCSD(T) is in a triple-zeta basis, with MP2's correction to quadruple zeta. A member may never have been made. The check that follows covers only the members that are marked as within it. On 36 measured main-group bond enthalpies (nearly all to H, halogens or alkyls, and none of them to Ga or In), ωB97M-V is off by a mean of 10 kJ/mol (3.1%), and passes the marks that were set beforehand."], "members": [{"member": "AlMe2Cl", "ωB97M-V": 522.2, "PBE0-D3(BJ)": 500.5, "r²SCAN-D4": 505.4, "ωB97M(2)": 514.1, "CCSD(T)": 509.1}, {"member": "AlMeCl2", "ωB97M-V": 503.8, "PBE0-D3(BJ)": 483.7, "r²SCAN-D4": 488.6, "ωB97M(2)": 496.5, "CCSD(T)": 493.6}, {"member": "AlCl3", "ωB97M-V": 487.8, "PBE0-D3(BJ)": 468.3, "r²SCAN-D4": 473.1, "ωB97M(2)": 479.1, "CCSD(T)": 479.2}], "agreement": {"margin": 4.0, "all methods": {"on_each_member's_sign": {"agree": 3, "disagree": 0}, "on_each_pair's_order": {"agree": 3, "disagree": 0}}, "PBE0-D3(BJ) against ωB97M-V": {"on_each_member's_sign": {"agree": 3, "disagree": 0}, "on_each_pair's_order": {"agree": 3, "disagree": 0}, "mean_difference": -20.4, "mean_absolute_difference_as_percent_of_the_mean_size": 4.0, "mean_absolute_difference_in_changes_between_members_as_percent_of_their_mean_size": 6.4}, "r²SCAN-D4 against ωB97M-V": {"on_each_member's_sign": {"agree": 3, "disagree": 0}, "on_each_pair's_order": {"agree": 3, "disagree": 0}, "mean_difference": -15.6, "mean_absolute_difference_as_percent_of_the_mean_size": 3.1, "mean_absolute_difference_in_changes_between_members_as_percent_of_their_mean_size": 6.1}, "ωB97M(2) against ωB97M-V": {"on_each_member's_sign": {"agree": 3, "disagree": 0}, "on_each_pair's_order": {"agree": 3, "disagree": 0}, "mean_difference": -8.03, "mean_absolute_difference_as_percent_of_the_mean_size": 1.6, "mean_absolute_difference_in_changes_between_members_as_percent_of_their_mean_size": 4.1}, "CCSD(T) against ωB97M-V": {"on_each_member's_sign": {"agree": 3, "disagree": 0}, "on_each_pair's_order": {"agree": 3, "disagree": 0}, "mean_difference": -10.6, "mean_absolute_difference_as_percent_of_the_mean_size": 2.1, "mean_absolute_difference_in_changes_between_members_as_percent_of_their_mean_size": 13.1}}}, {"quantity": "the length of the bond that breaks, in Å", "methods_and_checks": ["Relaxed in PBE0-D3(BJ), in the DFT code. On 33 measured gas-phase bond lengths, PBE0-D3(BJ) is off by a mean of 0.009 Å (0.5%), and passes the marks that were set beforehand."], "members": [{"member": "AlMe2Cl", "PBE0-D3(BJ)": 2.114}, {"member": "AlMeCl2", "PBE0-D3(BJ)": 2.09}, {"member": "AlCl3", "PBE0-D3(BJ)": 2.068}]}]}